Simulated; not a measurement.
{"formula": "Sc8C2N3", "space_group": "C2/m", "property": "Bader charges", "method": {"name": "r²SCAN, with Bader's analysis of the density", "program": "our DFT code", "known_error": "In our tests on over 100 crystals, our DFT code's and VASP's mean charges of an element differed by 0.01 e in the median, and by about 0.3 e at most, in perchlorates, where our DFT code's match a calculation with all the electrons."}, "notes": ["Sites are numbered by element in the order of the structure's list, and are given only where an element's atoms differ by 0.05 e or more.", "A Bader charge is not an oxidation state: in a salt it's usually smaller, and in an alloy it also counts how the atoms share the space.", "Our own script averages the atoms' charges, and gives any maximum of the density on a bond between two like atoms of a non-metal or metalloid to those atoms.", "Electrons between the atoms, as in an electride, count as an atom's unless the density has a maximum there."], "structure": {"cell": {"a": 11.286, "b": 6.529, "c": 5.632, "beta": 109.16}, "sites": [["Sc", "4i", 0.117, 0, 0.7409], ["Sc", "4i", 0.3793, 0, 0.28], ["Sc", "8j", 0.1252, 0.2398, 0.2626], ["C", "4i", 0.2517, 0, 0.5038], ["N", "2a", 0, 0, 0], ["N", "4h", 0, 0.2503, 0.5]], "relaxed_in": "r²SCAN", "starting_structure": "a calculated one from the Alexandria database"}, "values": {"mean_charges_e": {"Sc": 1.55, "C": -2.27, "N": -1.98}, "charges_of_unlike_sites_e": {"Sc1": 1.6, "Sc2": 1.43, "Sc3": 1.59, "N1": -2.01, "N2": -1.96}, "mean_basin_volumes_Å3": {"Sc": 11.9, "C": 17.9, "N": 15.2}, "electrons_outside_the_atoms_per_formula_unit": 1.94}, "ground_state": {"method": "r²SCAN", "program": "our DFT code", "energy_above_hull_meV_per_atom": 23, "magnetic_order": "none"}, "notes_on_the_results": {"notes": ["The density has maxima away from the nuclei, whose 1.94 electrons per formula unit belong to no atom.", "The basins leave out 10% of the cell, where the density is under 0.001 electrons per bohr³ or belongs to no atom."]}, "run_times": {"this_property": ["Our DFT code, r²SCAN single point with Bader charges (13 atoms, 480 k-points): 15 s on 16 vCPUs (AMD EPYC)."]}}